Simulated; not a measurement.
{"formula": "Lu2SiO5", "space_group": "P2_1/c", "property": "point defect", "of": {"defect": "Cl on O's site", "site": ["O", "4e", 0.2884, 0.0599, 0.3023]}, "method": {"name": "HSE06 supercell at one k-point, with the atoms held where r²SCAN left them after a search in PBEsol, and corrected for its size", "program": "VASP 6.6.1, with our DFT code for the band gap and the permittivities, and pydefect 0.10.1 for the correction"}, "notes": ["Only the nearest neighbours are listed, so longer bonds may be left out.", "The remaining notes are on the crystal's structure and ground state.", "A real form can lie above another if it is made at high pressure or temperature. DFT can also misrank two forms, as r²SCAN puts rutile above anatase, and hcp Co above bcc.", "The gap in r²SCAN is typically 20 to 30% too narrow, by our tests."], "caution": "Some of these results are doubtful; see the notes after them.", "structure": {"cell": {"a": 9.044, "b": 6.636, "c": 6.609, "beta": 101.55}, "sites": [["Lu", "4e", 0.0328, 0.1187, 0.2296], ["Lu", "4e", 0.3557, 0.141, 0.0082], ["Si", "4e", 0.2978, 0.5966, 0.0002], ["O", "4e", 0.1081, 0.1216, 0.925], ["O", "4e", 0.1152, 0.6455, 0.9769], ["O", "4e", 0.2884, 0.0599, 0.3023], ["O", "4e", 0.3565, 0.0632, 0.6842], ["O", "4e", 0.3993, 0.704, 0.5031]], "relaxed_in": "r²SCAN", "starting_structure": "a measured one from the Crystallography Open Database"}, "values": {"host_band_gap_eV": 6.35, "stable_charges": [1, -1], "transition_levels": [{"charges": "+1/-1", "above_valence_band_eV": 4.98, "below_conduction_band_eV": 1.37}]}, "ground_state": {"method": "r²SCAN", "program": "our DFT code", "energy_above_hull_meV_per_atom": 19, "magnetic_order": "none"}, "notes_on_the_results": {"notes": ["Charges from +1 to −1 were calculated, in a supercell of 128 atoms whose images lie 12.1 Å apart. There, at one mean-value k-point, away from Γ, VASP relaxed twelve defect structures with PBEsol, and then, with r²SCAN, the best at each charge that the defect held. A relaxation stops, often at its first step in the second functional, once it is predicted to gain under 4 meV more in the first or 8 meV in the second, and that gain is counted. One that runs out of steps may have up to 50 meV left. The size correction (after Kumagai and Oba) uses a static permittivity of 10.6 to 12.7 by axis. Of three sites it is on the one that is lowest at a charge of +1, by 0.02 and 0.23 eV in PBEsol. Its other charges were started only there, and on another site its levels may differ. Of the five sites that O has, only three were calculated.", "VASP then ran HSE06 on three of the defect's structures and on the perfect cell, with the atoms held. Those are the states that were stable in r²SCAN or might become so, and the hybrid hasn't tested any other charge. The valence-band top is the perfect cell's highest level, moved by r²SCAN's step from its k-point to the true top, and the gap of 6.3 eV is HSE06's by our DFT code.", "As the Fermi level rises through the gap, the defect's charge goes from +1 to −1. (+1/−1) lies 4.98 eV above the valence-band top and 1.37 eV below the conduction-band bottom. It takes more than one electron at once (negative U), and there the charge 0 lies 0.51 eV higher.", "Counting from the valence-band top, the study from r²SCAN's energies, in the same gap, has (+1/−1) at 4.91 eV.", "At a charge of +1, it has 3 Lu at 2.52 to 2.82 Å, 1 Si at 2.58 Å and 6 O at 2.70 to 3.07 Å, where O had 1 Si at 1.66 Å, 3 Lu at 2.22 to 2.41 Å and 6 O at 2.48 to 2.96 Å, and lies 0.4 Å off the site, and one Si atom has moved 1.1 Å away from the defect's site. At a charge of −1, it has 3 Lu at 2.43 to 2.65 Å, 6 O at 2.61 to 2.92 Å and 1 Si at 2.76 Å, where O had 1 Si at 1.66 Å, 3 Lu at 2.22 to 2.41 Å and 6 O at 2.48 to 2.96 Å, and lies 0.4 Å off the site, and one Si atom has moved 1.1 Å away from the defect's site.", "HSE06 often makes so wide a gap too narrow, by a few tenths of an eV or, in the widest, by over 2 eV, so levels may lie further from one edge or both than is given, and one just inside the true gap may be missed.", "The remaining notes are on the crystal's structure and ground state.", "The crystal lies 19 meV per atom above another structure of this formula, a measured one (COD 2300211) in space group C2/c."], "on_the_method": {"known_error": "Twenty donors' levels were 0.13 eV from measured ones on average, but the eight deeper than 0.1 eV were 0.3 off and the worst 1.2."}}, "run_times": {"this_property": ["Our DFT code, r²SCAN single point (32 atoms, 24 k-points): 24 s on 4 vCPUs (AMD EPYC).", "Our DFT code, HSE06 single point with band energies (32 atoms, 18 k-points, bands at 2 k-points): 2.9 min on 16 vCPUs (AMD EPYC).", "Our DFT code, r²SCAN single point with band energies (32 atoms, 54 k-points, bands at 4 k-points): 13 s on 16 vCPUs (AMD EPYC).", "Our DFT code, r²SCAN DFPT Γ-point phonons, permittivity and Born charges with their ground state (32 atoms, 24 k-points, further k-points of its own for the field's response): 2.2 min on 16 vCPUs (AMD EPYC).", "pydefect, finite-size charge corrections, 13 runs: 2 to 5 s each on 4 vCPUs, summing to 34 s.", "Its runs, timed or not, include those on the perfect crystal, and the semilocal search for the defect's structures."]}}